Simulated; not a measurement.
{"series": "recombinative desorption, as the face changes (reaction: CH₃* + H* → CH₄(g); crystal: Si; cover of the other sites: none; site's atoms: Ge and Ge)", "what_changes": "the face", "about": "These values are gathered from the members' own records, and the series may have further members that aren't given here. A pair of members is compared in the methods that have both. The methods disagree on it if two put it in opposite orders, each by more than any stated margin, and it's otherwise too close to tell if one is within that margin. Signs are counted likewise. A percentage is null where the mean size is within the margin. Agreement between methods doesn't show that they're right.", "quantities": [{"quantity": "the reaction energy, in eV", "methods_and_checks": ["Plane-wave PAW DFT on slabs in the DFT code, with no zero-point terms. A learned potential proposed the structures, r²SCAN+rVV10 converged them, and any other method is a single point on those. This sort of step missed our check against measurements. Against 6 measured barriers to the desorption of H₂ from Si, Ge and diamond, and of HCl and HBr from Ge, with zero-point terms added and the lowest of our mechanisms for each, r²SCAN+rVV10 was off by 0.33 eV on average (15% of their mean size), and too high in 4. On the same structures the error was 0.34 eV (15%) in HSE06-D3(BJ), 0.43 eV (19%) in rev-vdW-DF2, 0.49 eV (21%) in RPBE. Of 8 differences over 0.3 eV between those cases, r²SCAN+rVV10 had the right sign in 8, and was off by 0.63 eV (39%) on average. Most of the references rest on desorption peaks with an assumed prefactor, and are uncertain by about 15%. The largest misses, on diamond, are each for one mechanism. RPBE has no dispersion term, so can put a state that dispersion binds, as it does a large adsorbed molecule, far too high. The methods' agreement is therefore also counted without it."], "members": [{"member": "(001)-2×1 with rebonded SB steps, at two neighbouring rebonded atoms at a step's foot (Ge–CH₃ and Ge–H)", "note": "Its own record lists a doubt.", "r²SCAN+rVV10": 1.13, "HSE06-D3(BJ)": 1.09, "rev-vdW-DF2": 0.8, "RPBE": 0.45}, {"member": "(001)-2×1, at the two atoms of one dimer (Ge–CH₃ and Ge–H)", "note": "Its own record lists a doubt.", "r²SCAN+rVV10": 0.99, "HSE06-D3(BJ)": 0.98, "rev-vdW-DF2": 0.67, "RPBE": 0.31}], "agreement": {"margin": 0.03, "all methods but RPBE": {"on_each_member's_sign": {"agree": 2, "disagree": 0}, "on_each_pair's_order": {"agree": 1, "disagree": 0}}, "all methods": {"on_each_member's_sign": {"agree": 2, "disagree": 0}, "on_each_pair's_order": {"agree": 1, "disagree": 0}}, "HSE06-D3(BJ) against r²SCAN+rVV10": {"on_each_member's_sign": {"agree": 2, "disagree": 0}, "on_each_pair's_order": {"agree": 1, "disagree": 0}, "mean_difference": -0.025, "mean_absolute_difference_as_percent_of_the_mean_size": 2.4, "mean_absolute_difference_in_changes_between_members_as_percent_of_their_mean_size": 21.4}, "rev-vdW-DF2 against r²SCAN+rVV10": {"on_each_member's_sign": {"agree": 2, "disagree": 0}, "on_each_pair's_order": {"agree": 1, "disagree": 0}, "mean_difference": -0.325, "mean_absolute_difference_as_percent_of_the_mean_size": 30.7, "mean_absolute_difference_in_changes_between_members_as_percent_of_their_mean_size": 7.1}, "RPBE against r²SCAN+rVV10": {"on_each_member's_sign": {"agree": 2, "disagree": 0}, "on_each_pair's_order": {"agree": 1, "disagree": 0}, "mean_difference": -0.68, "mean_absolute_difference_as_percent_of_the_mean_size": 64.2, "mean_absolute_difference_in_changes_between_members_as_percent_of_their_mean_size": 0.0}}}]}